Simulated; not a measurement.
{"formula": "Co2Ni3Pt3", "space_group": "Immm", "property": "plasma frequency and Fermi velocity", "method": {"name": "r²SCAN", "program": "The DFT code and BoltzTraP2 26.3.1", "known_error": "In our tests on 28 metals, its plasma frequencies missed the measured ones by 13% in the median and were mostly too high, most of all in the magnets Fe and FeSn, at 1.7 and 2.6 times the measured."}, "notes": ["BoltzTraP2 interpolated the bands from 2236 irreducible k-points. The sums over the Fermi surface are at 300 K, without spin–orbit coupling. The plasma frequency is Drude's, unscreened. All electrons are taken to have one mean free path λ, which isn't calculated. Correlations that make electrons heavier are left out.", "These are the figures of the magnetic order that is given, and can change much with that order.", "The remaining notes are on the crystal's structure and ground state.", "r²SCAN puts the magnetic metals Cr, Fe and Co too low in energy beside many of their compounds, so one that has been made can seem unstable, most of all where that element is among its competing phases.", "r²SCAN can give a metal moments that are too large, or that the real one lacks, and can choose the wrong order."], "structure": {"cell": {"a": 3.585, "b": 3.735, "c": 14.999}, "sites": [["Co", "4i", 0, 0, 0.2503], ["Ni", "2a", 0, 0, 0], ["Ni", "4j", 0.5, 0, 0.3694], ["Pt", "2c", 0.5, 0.5, 0], ["Pt", "4j", 0.5, 0, 0.1299]], "relaxed_in": "r²SCAN", "starting_structure": "a calculated one from the Alexandria database"}, "values": {"plasma_frequency_eV": 5.47, "rms_fermi_velocity_1e5_m_per_s": 4.12, "resistivity_times_mean_free_path_1e-16_ohm_m2": 8.3, "lowest_plasma_frequency_eV": 5.08, "highest_plasma_frequency_eV": 5.79, "resistivity_times_mean_free_path_along_best_axis_1e-16_ohm_m2": 7.49, "resistivity_times_mean_free_path_along_worst_axis_1e-16_ohm_m2": 10.4, "spin_polarisation_of_current_percent": 11}, "ground_state": {"method": "r²SCAN", "program": "dft", "energy_above_hull_meV_per_atom": 11, "magnetic_order": "ferromagnetic"}, "notes_on_the_results": {"notes": ["The plasma frequency is 5.79 eV along a, 5.51 along b and 5.08 along c, with a root mean square of 5.47.", "The resistivity times λ is 7.49 × 10⁻¹⁶ Ω m² along b, 7.56 along a and 10.4 along c, with a harmonic mean of 8.30.", "The mean plasma frequency is 4.07 eV for the majority spin and 3.65 eV for the minority spin, which add in squares. In these sums the two spins have 0.11 and 0.73 states per eV and atom, with root-mean-square velocities of 8.38 and 2.95 × 10⁵ m/s. With one relaxation time, the current's spin polarisation is 11%, in favour of the majority spin."]}, "run_times": {"this_property": ["r²SCAN single point with band energies, 12 runs (8 atoms, 1,125 k-points, spin-polarised): from 18 s (bands at 448 k-points) to 38 s (bands at 320 k-points) on 16 vCPUs (AMD EPYC), summing to 5.8 min.", "BoltzTraP2, band interpolation and Boltzmann transport, 4 runs (8 atoms): from 28 s (17 bands, 130 irreducible k-points) to 60 s (18 bands, 2,236 irreducible k-points) on 4 vCPUs (AMD EPYC), summing to 2.6 min.", "Together these used 1.7 vCPU-hours."]}}